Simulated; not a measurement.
{"material": "amorphous Ta₃₉Ti₂₉B₂₄Nb₈", "nominal_atomic_percent": {"B": 24.0, "Nb": 8.0, "Ta": 39.0, "Ti": 29.0}, "how_its_cells_were_made": "The learned potential PET-MAD-S 1.6 cooled 6 melts of about 100 atoms (starting temperature 4400 to 4500 K) at 120 K/ps, with its pressure corrected to DFT's, to 45% of their starting temperature, and then to 300 K in a few ps. VASP, in r²SCAN at one k-point, without spin, then relaxed each glass's atoms and volume at 0 K. So fast a quench leaves more disorder than a real glass has, and the composition may really crystallise or unmix.", "cells": 6, "density": {"method": "The volume that VASP's r²SCAN gave after the learned potential's quench.", "known_error": "Against 31 measured amorphous metals it was 3% high on average, and its root-mean-square error in a change was 9%.", "g_per_cm3": 10.4}, "resistivity": {"method": "Calculated by the Kubo–Greenwood formula, in r²SCAN without spin, by our plane-wave PAW DFT code, at 500 eV on a shifted 3×3×3 mesh. The formula's delta function is broadened to a half-width of 0.1 eV at 1/e of its height. The cells' conductivities are averaged over the axes and then over the cells. The structure is VASP's relaxed one, with no thermal motion, so the temperature enters only by the Fermi function. Spin–orbit coupling, localisation beyond the cell, and a real sample's impurities, voids and surfaces are left out.", "known_error": "It narrowly missed our bar on 93 measured amorphous metals with under 40% of Mn, Fe and Co. It was about 10% low on average, and the root-mean-square error of the logarithm was 26% (32% among films), against 53% for one constant. By a split made afterwards, the 71 that are based on transition metals give 21% against 28%, with 83% of clearly different pairs in the right order, where our bar is 85%. All ten that measure over 300 µΩ cm came out at 0.4 to 0.7 of that. Only one of the 93 held nitrogen, and none was a boride or phosphide of an early transition metal.", "numerical_tests": "In tests on other cells, a 4×4×4 mesh moved seven resistivities by −2 to +7%. In PBEsol, 200 atoms moved three glasses' by about 1%, and raised a better conductor's by 19%. Our own sum on VASP's matrix elements agreed within 3% in three cells, in r²SCAN and PBEsol.", "cautions": ["Some of these results are doubtful; see the notes after them."], "at_300_k_microohm_cm": 175.0, "its_standard_error_over_the_cells": 4.0, "by_cell_microohm_cm": {"1": 190.0, "2": 178.0, "3": 167.0, "4": 179.0, "5": 175.0, "6": 166.0}, "at_other_broadenings_microohm_cm": {"0.05 eV": 179.0, "0.2 eV": 170.0, "0.4 eV": 162.0}, "notes_on_the_results": {"cautions": ["In cells 1, 2 and 4, the program found no broadening at which the conductivity is level at 300 K.", "Among the checked alloys that were calculated at 100 to 200 µΩ cm, one constant did as well as this method (22%), so a small difference from another such alloy may not be real."]}}, "thermal_conductivity": {"method": "The electrons' part is from the same Kubo–Greenwood sums, in r²SCAN without spin, by our plane-wave PAW DFT code. The vibrations' part is by the harmonic theory of Allen and Feldman, in r²SCAN without spin, by our plane-wave PAW DFT code. That relaxed the atoms of cells 1 and 2 again, and found the force constants by perturbation theory, at 500 eV and Γ with the levels smeared by 0.2 eV. They were interpolated to 4×4×4 wavevectors, and the theory's delta function was given a standard deviation of 0.6 to 0.62 meV. The structure is frozen at every temperature. Anharmonicity and the long free paths of sound waves are left out.", "known_error": "It failed our check on 17 totals from laboratories, with a root-mean-square error of the logarithm of 44%, against 42% for a guess from one resistivity for all. Without one paper's three Fe–Sn films, whose values are indirect, those are 27 and 39%. By a split made afterwards, the seven non-magnetic ones, all bulk glasses of Zr or Pd, give 9 and 15%, but are too few to judge by. The electrons' part has the resistivity's error. In five non-magnetic glasses the vibrations' part was 0.4 to 0.8 of what the measured total leaves after the Wiedemann–Franz law. Only room temperature was compared.", "total_at_300_k_w_per_m_k": 4.63, "electrons_part_at_300_k_w_per_m_k": 4.17, "their_lorenz_number_v2_per_k2": 2.44e-08, "vibrations_part_at_300_k_w_per_m_k": 0.46, "total_by_temperature_w_per_m_k": {"100 K": 1.76, "150 K": 2.51, "200 K": 3.23, "250 K": 3.93, "300 K": 4.63, "400 K": 6.05, "500 K": 7.49, "600 K": 8.96}}, "thermopower": {"method": "The same Kubo–Greenwood sums, in r²SCAN without spin, by our plane-wave PAW DFT code.", "known_error": "It isn't converged in the mesh or the broadening, and halving or doubling that flipped its sign in about a third of 270 alloys. In three papers' nine glasses, eight of them based on Ca or Ga, its sign was right, and its root-mean-square error was 4 µV/K, against 6 for guessing zero. It didn't follow their changes with composition.", "at_300_k_microvolt_per_k": 1.2, "its_standard_error_over_the_cells": 2.0, "at_other_broadenings_microvolt_per_k": {"0.05 eV": 2.3, "0.2 eV": 0.7}}, "density_of_states": {"method": "Our sums over the same levels, in r²SCAN without spin, by our plane-wave PAW DFT code, each broadened by exp(−x²/s²) with s = 0.15 eV, and counting both spins.", "known_error": "It wasn't checked against measurements. A measured Sommerfeld coefficient is larger than the bare one, by the electrons' coupling to vibrations and spins.", "at_the_fermi_level_per_ev_and_atom": 0.73, "bare_sommerfeld_coefficient_mj_per_k2_and_mole_of_atoms": 1.7, "by_depth_below_the_fermi_level_per_ev_and_atom": {"0.5 eV": 0.89, "1 eV": 0.97, "1.5 eV": 0.99, "2 eV": 0.92, "2.5 eV": 0.8, "3 eV": 0.67, "3.5 eV": 0.52, "4 eV": 0.43, "4.5 eV": 0.35, "5 eV": 0.3, "5.5 eV": 0.21, "6 eV": 0.08, "6.5 eV": 0.12, "7 eV": 0.08, "7.5 eV": 0.17, "8 eV": 0.17}}, "thermodynamics": {"method": "Our harmonic sums over the modes of cells 1 and 2, in r²SCAN without spin, by our plane-wave PAW DFT code, at constant volume and with no part for electrons or spins.", "known_error": "They weren't checked against measurements. They leave out anharmonicity, expansion, the glass transition and the configurational entropy.", "heat_capacity_j_per_g_k": {"100 K": 0.134, "150 K": 0.175, "200 K": 0.201, "250 K": 0.217, "300 K": 0.228, "400 K": 0.242, "500 K": 0.249, "600 K": 0.253}, "vibrational_entropy_at_300_k_j_per_k_and_mole_of_atoms": 28.5, "zero_point_energy_mev_per_atom": 46.1}, "run_times": ["r²SCAN ground state and Kubo–Greenwood sums in our DFT code, 6 runs (99 to 101 atoms): 208 to 256 s each on 16 vCPUs (AMD EPYC).", "r²SCAN relaxation, perturbation theory and Allen–Feldman sums in our DFT code, 2 runs (99 to 101 atoms): 523 to 573 s each on 16 vCPUs (AMD EPYC)."]}